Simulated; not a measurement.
{"formula": "KIrF6", "space_group": "R-3", "property": "a calculation that gave no result", "of": {"calculation": "magnetocrystalline anisotropy", "settings": {"functional": "r2SCAN", "self-consistent": false}}, "method": {"name": "magnetocrystalline anisotropy, for the crystal as relaxed in r²SCAN", "program": "dft"}, "notes": ["The remaining notes are on the crystal's structure and ground state.", "The magnetic orders were compared without spin–orbit coupling, which is strong on Ir, and can change which is lowest.", "r²SCAN can choose the wrong magnetic order, or give one to a crystal that really has none."], "caution": "The crystal's structure or ground state is in some doubt; see the notes after the results.", "structure": {"cell": {"a": 7.437, "c": 7.307}, "sites": [["K", "3a", 0, 0, 0], ["Ir", "3b", 0, 0, 0.5], ["F", "18f", 0.0632, 0.2295, 0.6524]], "relaxed_in": "r²SCAN", "starting_structure": "a calculated one from the Materials Cloud three-dimensional crystals database, as copied in the data set Massive Atomic Diversity"}, "ground_state": {"method": "r²SCAN", "program": "dft", "energy_above_hull_meV_per_atom": 0, "magnetic_order": "antiferromagnetic"}, "notes_on_the_results": {"notes": ["The anisotropy is not settled, since second variation couldn't be solved, and self-consistent runs alone aren't made for an order of so low a symmetry. The finest k-mesh has 72 points, with a smearing of 0.05 eV.", "The remaining notes are on the crystal's structure and ground state.", "In its magnetic order, a distortion strains the crystal by up to 1.6% and shifts atoms by up to 0.04 Å, which is averaged out in the structure that is given.", "Without a U, the gap in r²SCAN of a compound with moments on an open d shell can be several times too narrow.", "By the formula's charges, its Ir has four 5d electrons, and in an octahedron spin–orbit coupling usually leaves such an ion with no moment (J = 0). So the real crystal may well have no moments on Ir, and no order of them. In our tests K₂OsBr₆ and Ba₂YIrO₆ kept their moments even with the coupling, though both are really non-magnetic (Warzanowski et al., doi:10.1103/PhysRevB.108.125120, 2023; and Hammerath et al., arXiv:1707.06027, 2017)."]}, "run_times": {"this_calculation": ["r²SCAN single point with force-theorem magnetic anisotropy, stopped by an error (16 atoms, 72 k-points, spin-polarised): 28 s on 16 vCPUs (AMD EPYC).", "r²SCAN single point (16 atoms, 72 k-points, spin-polarised): 15 s on 16 vCPUs (AMD EPYC).", "pymatgen, Ewald sums of magnetic dipoles: 1 s on 4 vCPUs (Intel Xeon).", "Together these used 12 vCPU-minutes."]}}